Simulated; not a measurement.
{"formula": "CoAuTe2", "space_group": "R-3m", "property": "orbital make-up of the electronic states", "method": {"name": "r²SCAN, with Löwdin's projections of the states", "program": "our DFT code", "known_error": "In our tests on 61 crystals, our DFT code and VASP agreed within 0.05 eV on a centre and 1 point on a share nine times in ten, but another choice of orbitals often changes a share by 10 to 60% of itself, and typically moves a centre by 0.1 eV, or by 0.3 for an early metal's d and 0.7 for a metal's p."}, "notes": ["Our DFT code projects the states on free atoms' orbitals, made orthogonal by Löwdin's method, and our own script averages over energy, so counts and shares are approximate.", "A shell's centre is the mean energy of the middle 80% of its filled states, over all its element's atoms, and its marks are the means around their 10% and 90% points. Its count includes its share of the bonds, so a formally empty shell has one too.", "Energies are from the Fermi level, and states are counted down to −12 eV, or −17 for Te 5s and Te 5p. A shell may have gaps between its marks, so its centre is a mean and needn't be a level. Weight in a distant band can pull a mark far out, and the centre too.", "Densities of states are of both spins, and are converged to about 5%, except beside narrow peaks and in dips. Those at the Fermi level are averaged over about 0.1 eV, so beside a steep edge they take in its tail.", "The rest of the states lies in shells that aren't named, such as most elements' outer s, or in no orbital, as between the atoms. Most metals' empty p shells aren't projected on, so their neighbours' counts and shares take in part of that weight.", "These states are calculated without spin–orbit coupling, which would split Au 5d and Te 5p."], "caution": "The crystal's structure or ground state is in some doubt; see the notes after the results.", "structure": {"cell": {"a": 3.817, "c": 23.306}, "sites": [["Co", "3a", 0, 0, 0], ["Au", "3b", 0, 0, 0.5], ["Te", "6c", 0, 0, 0.3886]], "relaxed_in": "r²SCAN", "starting_structure": "a calculated one from the Alexandria database"}, "values": {"filled_shells": {"Co 3d": {"electrons_per_atom": 7.9, "centre_eV": -2.1, "lower_mark_eV": -3.9, "upper_mark_eV": -1.2}, "Au 5d": {"electrons_per_atom": 9.7, "centre_eV": -3.89, "lower_mark_eV": -5.2, "upper_mark_eV": -2.9}, "Te 5s": {"electrons_per_atom": 1.8, "centre_eV": -12.19, "lower_mark_eV": -13.5, "upper_mark_eV": -8.6}, "Te 5p": {"electrons_per_atom": 4.3, "centre_eV": -3.93, "lower_mark_eV": -6.5, "upper_mark_eV": -1.4}}, "states_at_the_fermi_level_per_eV_per_atom": 0.27, "mean_states_per_eV_per_atom_in_ranges_from_the_fermi_level": {"−1.5 to 0 eV": 0.48, "−0.3 to 0 eV": 0.18, "0 to 0.3 eV": 0.44, "0 to 1.5 eV": 0.52}, "shares_at_the_fermi_level_percent": {"Te 5p": 41, "Co 3d": 39, "Te 5s": 6, "Au 5d": 2, "the rest": 11}, "states_at_the_fermi_level_per_eV_per_atom_of_its_element": {"Co 3d": 0.42, "Au 5d": 0.026, "Te 5s": 0.031, "Te 5p": 0.22}}, "ground_state": {"method": "r²SCAN", "program": "our DFT code", "energy_above_hull_meV_per_atom": 69, "magnetic_order": "ferromagnetic", "kind_of_order_is_decided_in_this_method": false}, "notes_on_the_results": {"notes": ["Within 1.5 eV of the Fermi level the density of states, per eV and atom and averaged over about 0.1 eV, is highest (1.49) at the lower end of that range. Within 1.5 eV of the Fermi level it is lowest (0.16) at −0.30 eV.", "The remaining notes are on the crystal's structure and ground state.", "DFT often gives a metal weak moments that the real one lacks, so this one's may not be real."]}, "run_times": {"this_property": ["Our DFT code, r²SCAN single point with density of states (4 atoms, 11×11×11 k-mesh, 20×20×20 k-mesh for the density of states, spin-polarised): 44 s on 16 vCPUs (AMD EPYC)."]}}